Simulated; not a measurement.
{"formula": "Co3ZnC", "space_group": "Pm-3m", "property": "magnetic moments under pressure", "method": {"name": "r²SCAN, from cells of slightly less and more volume with the shape and atoms relaxed, at 0 K", "program": "dft", "known_error": "In our tests of r²SCAN on three strongly magnetic metals, the net moment's fall with pressure was within 12% of the measured one in two of them, but three times too small in YFe₂, and in 29 crystals whose d ln m/d ln V was 1 or more, another meta-GGA found no magnetic order in half, and typically differed by a factor of two in the rest."}, "notes": ["The remaining notes are on the crystal's structure and ground state.", "r²SCAN puts the magnetic metals Cr, Fe and Co too low in energy beside many of their compounds, so one that has been made can seem unstable, most of all where that element is among its competing phases.", "r²SCAN can give a metal moments that are too large, or that the real one lacks, and can choose the wrong order."], "caution": "The crystal's structure or ground state is in some doubt; see the notes after the results.", "values": {"hydrostatic_bulk_modulus_GPa": 205}, "structure": {"cell": {"a": 3.722}, "sites": [["Co", "3c", 0, 0.5, 0.5], ["Zn", "1a", 0, 0, 0], ["C", "1b", 0.5, 0.5, 0.5]], "relaxed_in": "r²SCAN", "starting_structure": "a calculated one from the Materials Project"}, "ground_state": {"method": "r²SCAN", "program": "dft", "energy_above_hull_meV_per_atom": 131, "magnetic_order": "antiferromagnetic"}, "notes_on_the_results": {"notes": ["With 2% less and more volume (steps of 0.02 in ln V), and the shape and atoms relaxed, in the same magnetic order, the pressure changes by +4.29 and −3.90 GPa, which is a bulk modulus of 205 GPa.", "The integral of the spin density's size, which is 0.70 μB per atom, changes by −4.88% when squeezed and by +4.70% when stretched, so d ln m/d ln V is 2.40.", "The remaining notes are on the crystal's structure and ground state.", "In its magnetic order, a distortion strains the crystal by up to 0.5%, which is averaged out in the structure that is given."]}, "run_times": {"this_property": ["r²SCAN relaxation in a fixed cell, 5 runs (20 atoms, 500 k-points, spin-polarised): from 18 s (1 step) to 35 s (3 steps) on 16 vCPUs (AMD EPYC), summing to 2.1 min."]}}